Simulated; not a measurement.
{"formula": "Sb", "space_group": "R-3m", "property": "surface energy and work function", "of": {"face": "(0 0 0 1)", "termination": "Sb, with Sb at 1.51 Å beneath it as cut"}, "method": {"name": "r²SCAN+rVV10 on a slab", "program": "dft", "known_error": "In our r²SCAN tests, work functions were 0.2 eV too low on average and up to 0.7 (37 faces of 16 crystals), and five elements' mean surface energies within 21% of measurement; compounds' are untested."}, "notes": ["The surface stress is rough: in our test on one face of a metal, it went from 0.8 to 1.9 N/m with the mesh and the thickness.", "Layers, chains or molecules can stay where the learned potential left them, with forces under the limit, so the outer atoms' moves are unsure.", "The cut breaks only long contacts, 18.5 Sb–Sb (3.38 Å) per nm², for the two new faces together.", "The slab is bare and stoichiometric. A learned potential (PET-OMat) chose its cut and starting positions, from which r²SCAN+rVV10 relaxed it. A reconstruction may have been missed, and no other thickness was tried.", "The values leave out spin–orbit coupling."], "values": {"surface_energy_J_per_m2": 0.3, "work_function_eV": 4.29, "tensile_surface_stress_averaged_over_directions_N_per_m": 1.2, "outer_atoms_move_out_from_slab_middle_A": {"Sb": 0.06}}, "measured": ["The measured work function is 4.6 eV, from the energies of photoelectrons, on a crystalline evaporated film (Apker et al., Physical Review, 1949).", "A measured value depends on the face, and on how clean and flat the surface was.", "Measured on Sb (rhombohedral, R-3m): work function 4.6 eV.", "Measured on Sb (R-3m): work function 4.56 eV (approximate, photoelectric threshold).", "Measured on Sb (R-3m): work function 4.7 eV."], "structure": {"cell": {"a": 4.328, "c": 11.342}, "sites": [["Sb", "6c", 0, 0, 0.2333]], "relaxed_in": "r²SCAN+rVV10", "starting_structure": "a measured one from the Crystallography Open Database", "slab": {"atoms": 8, "thickness_A": 15.1, "surface_cell": {"a": 4.33, "b": 4.33, "gamma": 120.0}}}, "ground_state": {"method": "r²SCAN+rVV10", "program": "dft", "energy_above_hull_meV_per_atom": 0, "magnetic_order": "none"}, "run_times": {"this_property": ["The learned potential PET-OMat, screening and relaxations of candidate slabs, 3 runs (at most 112 atoms): from 21 s (1 face) to 71 s (12 faces) on 16 vCPUs (AMD EPYC), summing to 2.0 min.", "r²SCAN+rVV10 relaxation in a fixed cell, 3 runs (cell with vacuum): from 21 s (8 atoms, 81 k-points, 4 steps) to 55 s (8 atoms, 81 k-points, 5 steps) on 16 vCPUs (AMD EPYC), summing to 2.0 min.", "r²SCAN+rVV10 single point, 4 runs: from 30 s (2 atoms, 3,211 k-points) to 52 s (2 atoms, 3,276 k-points) on 4 vCPUs, summing to 2.6 min.", "r²SCAN+rVV10 single point, 2 runs (cell with vacuum): 24 s (8 atoms, 169 k-points) and 26 s (10 atoms, 156 k-points) on 16 vCPUs (Intel Xeon).", "Together these used 88 vCPU-minutes.", "These runs were for 3 cuts of its faces together."]}}